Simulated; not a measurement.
{"formula": "PbAlO(BO3)", "space_group": "Pnma", "property": "the elastic constants, and the bulk, shear and Young's moduli", "method": {"name": "small strains, starting from the crystal as relaxed in revPBE", "program": "our DFT code", "run_in": "revPBE", "as_run": ["Our DFT code strained the relaxed crystal, in revPBE."], "by_quantity": ["bulk modulus: revPBE, Hill's mean"], "in_general": "The cell is strained slightly along each independent direction, its atoms are relaxed, and the elastic constants are read from the stresses, in the ground state's own method and magnetic order. The moduli are Hill's means for a dense polycrystal at 0 K. They say how a perfect crystal gives at first, and nothing of when it yields or breaks. Our DFT code, VASP or ABINIT gives the forces and stresses, and our own scripts fit the constants to them. Outside our DFT code they also relax the atoms, and they correct VASP's stress for its cutoff."}, "notes": ["Our DFT code strained the relaxed crystal, in revPBE."], "caution": "Some of these results are doubtful; see the notes after them.", "structure": {"cell": {"a": 7.332, "b": 5.868, "c": 8.134}, "sites": [["Pb", "4c", 0.0862, 0.25, 0.3604], ["Al", "4a", 0, 0, 0], ["B", "4c", 0.2699, 0.25, 0.7552], ["O", "4c", 0.1621, 0.25, 0.8958], ["O", "4c", 0.4104, 0.25, 0.3877], ["O", "8d", 0.1736, 0.5462, 0.1824]], "relaxed_in": "revPBE", "starting_structure": "a measured one from the Crystallography Open Database"}, "values": {"bulk_modulus_in_GPa": 65, "shear_modulus_in_GPa": 41, "Young's_modulus_in_GPa": 102}, "notes_on_the_results": {"notes": ["Elastic constants in GPa (atoms relaxed under strains of about 1%, x along a and y in the plane of a and b): C₁₁ = 63.1, C₁₂ = 27.4, C₁₃ = 61.0, C₂₂ = 199, C₂₃ = 51.8, C₃₃ = 113, C₄₄ = 67.6, C₅₅ = 60.0, C₆₆ = 48.5.", "A polycrystal, by Hill's mean: bulk modulus 64.8 GPa, shear modulus 41.3 GPa, Young's modulus 102 GPa, Poisson's ratio 0.24. The crystal is so anisotropic that the mean is only a rough guide, since Reuss's and Voigt's bounds put the shear modulus between 31.7 and 50.9 GPa."]}, "run_times": {"this_calculation": ["Our DFT code, revPBE relaxation in a fixed cell for the elastic constants, 7 runs (28 atoms, 54 k-points): from 10 s to 21 s (both of those: 5 steps) on 16 vCPUs, summing to 1.7 min."]}}